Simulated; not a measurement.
{"formula": "Ba2(NO3)(OH)3", "space_group": "P-62m", "property": "Bader charges", "method": {"name": "r²SCAN, with Bader's analysis of the density", "program": "our DFT code", "known_error": "In our tests on over 100 crystals, our DFT code's and VASP's mean charges of an element differed by 0.01 e in the median, and by about 0.3 e at most, in perchlorates, where our DFT code's match a calculation with all the electrons."}, "notes": ["Sites are numbered by element in the order of the structure's list, and are given only where an element's atoms differ by 0.05 e or more.", "A Bader charge is not an oxidation state: in a salt it's usually smaller, and in an alloy it also counts how the atoms share the space.", "Our own script averages the atoms' charges, and gives any maximum of the density on a bond between two like atoms of a non-metal or metalloid to those atoms.", "The remaining notes are on the crystal's structure and ground state.", "The gap in r²SCAN is typically 20 to 30% too narrow, by our tests."], "structure": {"cell": {"a": 6.94, "c": 3.809}, "sites": [["Ba", "2c", "1/3", "2/3", 0], ["N", "1a", 0, 0, 0], ["H", "3g", 0.3092, 0, 0.5], ["O", "3f", 0.8194, 0, 0], ["O", "3g", 0.4484, 0, 0.5]], "relaxed_in": "r²SCAN", "starting_structure": "a measured one from the Crystallography Open Database"}, "values": {"mean_charges_e": {"Ba": 1.63, "N": 0.89, "H": 0.53, "O": -0.96}, "charges_of_unlike_sites_e": {"O1": -0.6, "O2": -1.31}, "mean_basin_volumes_Å3": {"Ba": 23.4, "N": 6.2, "H": 3.2, "O": 16.0}}, "ground_state": {"method": "r²SCAN", "program": "our DFT code", "energy_above_hull_meV_per_atom": 0, "magnetic_order": "none"}, "run_times": {"this_property": ["Our DFT code, r²SCAN single point with Bader charges (12 atoms, 270 k-points): 12 s on 4 vCPUs (AMD EPYC)."]}}